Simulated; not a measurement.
{"formula": "CuZn3O(PO4)2", "space_group": "C2/m", "property": "refractive index and optical absorption", "method": {"name": "r²SCAN by independent particles, moved to HSE06's gap, without excitons, local fields, phonons or spin–orbit coupling", "program": "dft", "known_error": "We have no test on magnets, and in our tests on 54 other crystals with direct gaps over 1.2 eV, it missed the refractive index measured below the gap by 3% on average."}, "notes": ["The onsets share the error of HSE06's gap. In our tests on nine magnetic oxides of copper, HSE06's gap was always wider than the measured one, by 1.4 eV on average.", "The remaining notes are on the crystal's structure and ground state.", "r²SCAN can choose the wrong magnetic order, or give one to a crystal that really has none."], "caution": "Some of these results are doubtful; see the notes after them.", "structure": {"cell": {"a": 9.785, "b": 7.999, "c": 9.714, "beta": 119.28}, "sites": [["Cu", "4g", 0, 0.1893, 0], ["Zn", "4i", 0.1529, 0, 0.6111], ["Zn", "8j", 0.0115, 0.3044, 0.3317], ["P", "4i", 0.2415, 0, 0.3576], ["P", "4i", 0.2981, 0, 0.9989], ["O", "4h", 0, 0.179, 0.5], ["O", "4i", 0.1416, 0, 0.0055], ["O", "4i", 0.2666, 0, 0.8307], ["O", "4i", 0.3118, 0, 0.5431], ["O", "4i", 0.3821, 0, 0.3289], ["O", "8j", 0.1022, 0.3426, 0.9159], ["O", "8j", 0.1477, 0.1594, 0.2891]], "relaxed_in": "r²SCAN", "starting_structure": "a calculated one from the Materials Project"}, "values": {"refractive_index_at_long_wavelengths": 1.75, "electronic_permittivity": 3.06, "refractive_index_at_589_nm": 1.78, "refractive_index_at_589_nm_by_polarisation": {"at 45° from c": 1.73, "along b": 1.8, "at 16° from a": 1.8}, "birefringence_at_long_wavelengths": 0.062, "birefringence_at_589_nm": 0.077, "abbe_number": 34, "onset_of_direct_absorption_at_1_per_μm_eV": 3.58, "onset_above_band_gap_eV": 0.08, "onset_of_direct_absorption_at_10_per_μm_eV": 4.16, "direct_absorption_at_589_nm_per_μm": 0, "efficiency_of_an_ideal_solar_cell_0.5_μm_thick_by_direct_absorption_percent": 0.6}, "ground_state": {"method": "r²SCAN", "program": "dft", "energy_above_hull_meV_per_atom": 36, "magnetic_order": "antiferromagnetic"}, "notes_on_the_results": {"notes": ["Every transition is moved up by 2.27 eV, which makes the least direct gap 3.56 eV, as in HSE06. The band gap in HSE06 is 3.50 eV, and without phonons nothing is absorbed between the two.", "The transition across r²SCAN's least direct gap is weak: its Kane energy 2|p|²/m is 0.01 eV, as a mean over polarisations. That is summed over the 2 transitions within about 0.03 eV of the lowest. No transition at that point up to 3.0 eV higher has a mean Kane energy of 1 eV.", "The polarisations' onsets lie close together: their spread, from where one reaches 1 per μm to where all do, is 0.05 eV.", "Up to 11 eV, the mean ε₂, smoothed, has a peak of 0.80 at 4.2 eV.", "The shift exceeds the gap that it corrects, so the strength of the absorption near the edge is uncertain. Where that absorption is strong, the index is uncertain too, even at long wavelengths. In a magnet one shift for all transitions is crude, and those within an ion's own shell, which colour many such crystals, are missing.", "The remaining notes are on the crystal's structure and ground state.", "Without a U, the gap in r²SCAN of a compound with moments on an open d shell can be several times too narrow."]}, "run_times": {"this_property": ["HSE06 single point with band energies (60 atoms, 12 k-points, bands at 4 k-points, spin-polarised): 90 s on 32 vCPUs (AMD EPYC).", "r²SCAN single point with independent-particle optics, 2 runs (60 atoms, 64 k-points, spin-polarised): 92 s (1 k-point for the optics, 73 empty bands) and 99 min (154 empty bands) on 16 vCPUs (AMD EPYC).", "Together these used 28 vCPU-hours."]}}